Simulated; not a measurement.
{"formula": "Ca2AuZn4Si3", "space_group": "P-4m2", "property": "electric field gradients and quadrupole couplings", "method": {"name": "r²SCAN", "program": "dft", "known_error": "These runs use's own PAW data, which differ from the ground state's."}, "notes": ["The gradients are for atoms at rest. Vzz is the tensor's principal value of largest size. A coupling is the size of eQVzz/h, for the isotope's tabulated quadrupole moment Q (Stone, IAEA, INDC(NDS)-0833, 2021). A site's number counts its element's sites in the structure's order.", "Spin–orbit coupling is left out, which can move the gradients at and beside Au. In our tests it moved some heavy elements' by next to nothing, and Bi's in Bi₂Se₃ by over half."], "caution": "Some of these results are doubtful; see the notes after them.", "structure": {"cell": {"a": 4.103, "c": 10.743}, "sites": [["Ca", "2g", 0, 0.5, 0.2522], ["Au", "1a", 0, 0, 0], ["Zn", "1c", 0.5, 0.5, 0.5], ["Zn", "1d", 0, 0, 0.5], ["Zn", "2g", 0, 0.5, 0.857], ["Si", "1b", 0.5, 0.5, 0], ["Si", "2g", 0, 0.5, 0.6351]], "relaxed_in": "r²SCAN", "starting_structure": "a calculated one from the Alexandria database"}, "values": {"sites": {"Ca": {"Vzz_1e21_V_per_m2": -1.04, "asymmetry": 0.9, "isotope": "43Ca", "quadrupole_coupling_size_MHz": 1.03, "highest_NQR_line_MHz": 0.201}, "Au": {"Vzz_1e21_V_per_m2": -14.5, "asymmetry": 0.0, "Vzz_axis": "along c", "isotope": "197Au", "quadrupole_coupling_size_MHz": 192, "highest_NQR_line_MHz": 96.2}, "Zn1": {"Vzz_1e21_V_per_m2": -2.26, "asymmetry": 0.0, "isotope": "67Zn", "quadrupole_coupling_size_MHz": 6.68, "highest_NQR_line_MHz": 2.0}, "Zn2": {"Vzz_1e21_V_per_m2": -2.59, "asymmetry": 0.0, "isotope": "67Zn", "quadrupole_coupling_size_MHz": 7.63, "highest_NQR_line_MHz": 2.29}, "Zn3": {"Vzz_1e21_V_per_m2": -3.33, "asymmetry": 0.97, "isotope": "67Zn", "quadrupole_coupling_size_MHz": 9.83, "highest_NQR_line_MHz": 2.61}, "Si1": {"Vzz_1e21_V_per_m2": -3.92, "asymmetry": 0.0}, "Si2": {"Vzz_1e21_V_per_m2": -0.34, "asymmetry": 0.73}}}, "ground_state": {"method": "r²SCAN", "program": "dft", "energy_above_hull_meV_per_atom": 66, "magnetic_order": "none"}, "notes_on_the_results": {"notes": ["By Löwdin's projections in the DFT code, Au's d orbitals hold 9.67 electrons, and dxy + dx²−y² − (dxz + dyz)/2 − dz² is −0.01, with z along the axis of Vzz. These counts move charge from anions to cations, so they compare only between sites with like neighbours, and to about 0.03 electron. A positive imbalance makes Vzz more positive, but uneven p orbitals, which aren't counted, often outweigh it.", "The gradient at Au is less sure than the known error says. Those of linear gold(I) were 11 to 38% too small, and those of square-planar gold(III) up to 1.9 mm/s off, most of all where the measured one is near zero.", "At Ca, Zn1, Zn2, Zn3, Si1 and Si2, a coarser mesh of k-points may change the gradient by up to a quarter, or by 0.04 × 10²¹ V/m² where it is small.", "Where the asymmetry is near 1, Vzz's sign and axis say little."]}, "run_times": {"this_property": ["r²SCAN single point with electric field gradients (10 atoms, 2,250 k-points): 80 s on 4 vCPUs (Intel Xeon).", "r²SCAN single point with electric field gradients on a coarser k-mesh as a check (10 atoms, 968 k-points): 71 s on 4 vCPUs (Intel Xeon).", "r²SCAN single point (10 atoms, 486 k-points): 35 s on 4 vCPUs (AMD EPYC).", "Together these used 12 vCPU-minutes."]}}